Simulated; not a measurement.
{"formula": "NiF2", "space_group": "P4_2/mnm", "property": "sound speeds, the Debye temperature, and rough estimates of the thermal conductivity", "method": {"name": "Christoffel's equation for sound, starting from the crystal as relaxed in PBE+D3", "program": "dft", "run_in": "PBE+D3", "by_quantity": ["Debye temperature, longitudinal speed of sound, transverse speed of sound: PBE+D3, from the elastic constants"], "in_general": "The elastic constants, from strained cells in the ground state's own method, give the speeds and the Debye temperature. Cahill's model gives the conductivity of a glass, and Slack's formula a rough one for the crystal, with no scattering calculated and the anharmonicity guessed from Poisson's ratio. In our test on 51 measured crystals, with r²SCAN's elastic constants, Slack's was typically off by a factor of 2.6, either way. The ground state's own program gives the stresses. Our own scripts fit the elastic constants to them, and apply the published formulas."}, "caution": "Some of these results are doubtful; see the notes after them.", "structure": {"cell": {"a": 4.687, "c": 3.087}, "sites": [["Ni", "2a", 0, 0, 0], ["F", "4f", 0.3029, 0.3029, 0]], "relaxed_in": "PBE+D3", "starting_structure": "a measured one from the Crystallography Open Database"}, "values": {"longitudinal_sound_speed_of_a_polycrystal_in_km/s": 5.93, "shear_sound_speed_of_a_polycrystal_in_km/s": 2.87, "Debye_mean_of_the_sound_speeds_in_km/s": 3.14, "highest_sound_speed_in_any_direction_in_km/s": 6.7, "lowest_sound_speed_in_any_direction_in_km/s": 1.65, "acoustic_impedance_of_a_polycrystal_in_MRayl": 28.1, "Debye_temperature_from_the_elastic_constants_in_K": 416, "least_lattice_thermal_conductivity_at_300_K_by_Cahill's_model_in_W/(m_K)": 1.1, "lattice_thermal_conductivity_at_300_K_by_Slack's_formula_in_W/(m_K)": 3.6}, "notes_on_the_results": {"notes": ["Sound, from the elastic constants by the DFT code's PBE+D3: in a polycrystal 5.93 km/s lengthwise and 2.87 in shear, from a bulk modulus of 114 GPa, a shear modulus of 39.0 GPa and a density of 4.74 g/cm³. Its acoustic impedance is 28.1 MRayl.", "The three waves' speeds in km/s are 5.30, 4.41 and 2.90 along a; 6.53, 2.90 and 2.90 along c. Over all directions they range from 1.65 to 6.70.", "Debye temperature: 416 K, from a mean speed of 3.14 km/s, which is over the single crystal's directions and weights the slowest waves most.", "Cahill's model gives 1.10 W/(m K) at 300 K for the conductivity that its lattice would have as a glass, which is roughly the least that it could have.", "Slack's formula gives 3.6 W/(m K) at 300 K, for 6 atoms in the primitive cell and a Grüneisen parameter of 2.11, which is only guessed from Poisson's ratio, 0.35. No scattering of phonons was calculated."], "on_the_method": {"caveats": ["D3's coefficients change steeply with this crystal's size, which may have given it a false cell, energy, modulus or magnetic order."]}}, "run_times": {"this_calculation": ["PBE+D3 relaxation in a fixed cell for the elastic constants, 2 runs (6 atoms, 250 k-points, spin-polarised, 5 steps): 30 to 32 s each on 16 vCPUs (AMD EPYC).", "PBE+D3 relaxation in a fixed cell for the elastic constants, 3 runs (6 atoms, 250 k-points, spin-polarised): from 10 s (1 step) to 22 s (4 steps) on 4 vCPUs (AMD EPYC), summing to 54 s.", "Together these used 20 vCPU-minutes."]}}